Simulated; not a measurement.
{"formula": "Cd4Se3S", "space_group": "Pmn2_1", "property": "point defect", "of": {"defect": "Fe on Cd's site", "site": ["Cd", "2a", 0, 0.83, 0.4846]}, "method": {"name": "r²SCAN+rVV10 supercell at one k-point, searched from several starting structures in PBEsol, corrected for its size, and set against HSE06's band edges", "program": "VASP 6.6.1, with our DFT code for the band edges and the permittivity, and pydefect 0.10.1 for the correction", "known_error": "Twenty-nine levels of Ti to Cu, nearly all in tetrahedral semiconductors, were 0.2 eV from measured ones on average, but both in gaps of over 3.5 eV were 0.8 too high; formation energies were 0.5 eV off for Schottky and Frenkel pairs, nearly all in halides, and a like calculation of neutral oxygen vacancies was 0.8 eV off."}, "notes": ["Charges from +4 to −2 were calculated, in a supercell of 48 atoms whose images lie 10.2 Å apart. There, at one mean-value k-point, away from Γ, VASP relaxed 36 defect structures with PBEsol, and then, with r²SCAN+rVV10, the best at each charge that the defect held. A relaxation stops, often at its first step in the second functional, once it is predicted to gain under 4 meV more in the first or 8 meV in the second, and that gain is counted. One that runs out of steps may have up to 50 meV left. The size correction (after Kumagai and Oba) uses a static permittivity of 9.2 to 9.8 by axis. Of three sites it is on the one that is lowest at a charge of 0, by 0.12 and 0.14 eV in PBEsol. Its other charges were started only there, and on another site its levels may differ.", "An electron that might trap itself beside it wasn't sought. Places off the site weren't searched at a charge of 0, and so small an ion may lie lower at one. Only the nearest neighbours are listed, so longer bonds may be left out.", "The remaining notes are on the crystal's structure and ground state.", "The gap in r²SCAN+rVV10 is typically 20 to 30% too narrow, by our tests."], "caution": "Some of these results are doubtful; see the notes after them.", "values": {"host_band_gap_eV": 1.72, "stable_charges": [1, 0], "transition_levels": [{"charges": "+1/0", "above_valence_band_eV": 0.91, "below_conduction_band_eV": 0.81}], "formation_energy_with_fermi_level_at_valence_band_top_eV": {"+1": -0.45, "0": 0.46, "-1": 2.94}, "formation_energy_with_fermi_level_in_mid_gap_eV": 0.41, "growth_for_these_energies": {"favours_the_defect": "most", "chemical_potentials_from_elements_at_0_K_eV": {"Fe": 0.0, "Cd": -0.51}, "in_equilibrium_with": ["solid CdSe from the Materials Project", "solid FeS from the Materials Project"]}, "unpaired_electrons": {"+1": 5, "0": 4}, "capture_of_a_carrier": {"charge_before": 0, "captures": "hole", "zero_phonon_line_eV": 0.91, "relaxation_energy_eV": 0.22, "mean_phonon_energy_meV": 26, "huang_rhys_factor": 8.3, "classical_barrier_to_nonradiative_capture_eV": 0.55, "emission_peak_if_radiative_eV": 0.69, "emission_width_at_300_K_eV": 0.26}}, "structure": {"cell": {"a": 8.544, "b": 7.399, "c": 6.966}, "sites": [["Cd", "2a", 0, 0.1551, 0], ["Cd", "2a", 0, 0.83, 0.4846], ["Cd", "4b", 0.2437, 0.6707, 0.0009], ["Se", "2a", 0, 0.1633, 0.6203], ["Se", "4b", 0.2491, 0.3324, 0.1211], ["S", "2a", 0, 0.8316, 0.1202]], "relaxed_in": "r²SCAN+rVV10", "starting_structure": "a calculated one from the Alexandria database"}, "ground_state": {"method": "r²SCAN+rVV10", "program": "our DFT code", "energy_above_hull_meV_per_atom": 2, "magnetic_order": "none"}, "notes_on_the_results": {"notes": ["Aligned by the mean electrostatic potential, HSE06's valence-band top lies 0.29 eV below r²SCAN+rVV10's, and its conduction-band bottom 0.25 eV above r²SCAN+rVV10's, whose gap is 1.19 eV with the supercell's settings. Unless it is said below, a deep level stays put while those edges move, so its depth changes by that edge's shift.", "At a charge of 0, with four unpaired electrons and 94% of the atoms' spin on one Fe, it has 1 S at 2.34 Å and 3 Se at 2.47 Å, where Cd had 1 S at 2.54 Å and 3 Se at 2.64 Å. At a charge of +1, with five unpaired electrons and 84% of the atoms' spin on one Fe, it has 1 S at 2.28 Å and 3 Se at 2.42 Å, where Cd had 1 S at 2.54 Å and 3 Se at 2.64 Å.", "These energies put the crystal 2 meV per atom above its competing phases of other formulas, which is within the functional's error, so it is taken as level with them, which narrows the chemical potentials' range or fixes them.", "At a charge of 0 the defect can capture a hole from the valence-band top, which frees 0.91 eV. The atoms then move, by 1.7 amu^½ Å in mass-weighted distance, and give 0.22 eV to phonons, so the emission peaks at 0.69 eV. Of that relaxation, 0.09 eV is the correction for the cell's size, mostly for the ions' polarisation beyond it. The motion and its forces are only those within the cell. By the forces that set off that motion, the phonons' mean energy is 26 meV, and so the Huang–Rhys factor is 8.3. That makes the band 0.18 eV wide at half its height in the cold, and 0.26 eV at 300 K. The two states' parabolas cross 0.55 eV up, which is the classical barrier to capture without light. Any error in HSE06's gap passes into these energies. Stiff modes rule the phonons' mean energy, so the Huang–Rhys factor is a lower bound. This isn't the light of a transition within Fe's own d or f shells, which wasn't calculated. In our tests in GaN, this method's emission peaks were 0.15 to 0.9 eV too low.", "At a charge of +2 at least one starting structure didn't settle, or rearranged the whole cell, and is left out. Where Fe has a partly filled d or f shell, its levels are less sure, since r²SCAN misplaces such a shell.", "With the Fermi level at the valence-band top, the formation energy is 4.16 eV at a charge of +4 and 1.12 eV at +2. By these runs those charges are never stable, and in a larger cell the defect may not keep them.", "With the Fermi level less than 0.45 eV above the valence-band top its energy is below zero, so it would form until it had pushed the Fermi level back."]}, "run_times": {"this_property": ["Our DFT code, r²SCAN single point, 2 runs (16 atoms): 14 s (24 k-points) and 53 s (96 k-points) on 4 vCPUs (AMD EPYC).", "Our DFT code, r²SCAN single point with band energies (16 atoms, 24 k-points, bands at 54 k-points): 22 s on 16 vCPUs (AMD EPYC).", "Our DFT code, r²SCAN single point with band energies, 2 runs (16 atoms, bands at 4 k-points): 22 s (24 k-points) and 43 s (54 k-points) on 4 vCPUs (AMD EPYC).", "Our DFT code, HSE06 single point (16 atoms, 36 k-points): 3.8 min on 16 vCPUs (AMD EPYC).", "Our DFT code, r²SCAN DFPT Γ-point phonons, permittivity and Born charges with their ground state (16 atoms, 54 k-points, 250-point k-mesh for the density and further k-points of its own for the field's response): 6.5 min on 16 vCPUs (AMD EPYC).", "pydefect, finite-size charge corrections, 40 runs: 2 to 3 s each on 4 vCPUs, summing to 88 s.", "Its runs, timed or not, include those on the perfect crystal, and any on an element, but not those behind its hull of competing phases."]}}